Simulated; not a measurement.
{"formula": "Sr2ZrIrO6", "space_group": "I4/m", "property": "lattice thermal conductivity", "of": {"temperature_K": 300}, "method": {"name": "harmonic phonons by finite displacements in r²SCAN", "program": "Our DFT code for the forces and phonopy 4.13 for the interpolation, with our own scripts for the force constants and sums", "known_error": "In our tests of r²SCAN, 11 of 136 crystals with a measured structure had an imaginary mode, and in 7 crystals whose lowest mode was at 20i to 73i cm⁻¹, VASP's lay within 9 cm⁻¹ of it."}, "notes": ["The electrons are smeared by 0.15 eV, which weakens any anomaly that comes from the Fermi surface.", "The k-points can move a metal's low modes far: in our tests a denser mesh raised one by half in one metal, and made a large imaginary one real in another.", "The spectrum is that of this magnetic state, and weak moments that the real metal lacks could hide an instability.", "The values leave out spin–orbit coupling.", "The remaining notes are on the crystal's structure and ground state.", "Without a U, r²SCAN can turn an insulating oxide or halide with moments into a metal.", "The magnetic orders were compared without spin–orbit coupling, which is strong on Ir, and can change which is lowest.", "r²SCAN can give a metal moments that are too large, or that the real one lacks, and can choose the wrong order."], "caution": "Some of these results are doubtful; see the notes after them.", "values": {"conductivity_W_per_m_K": null}, "structure": {"cell": {"a": 5.663, "c": 8.141}, "sites": [["Sr", "4d", 0, 0.5, 0.25], ["Zr", "2a", 0, 0, 0], ["Ir", "2b", 0, 0, 0.5], ["O", "4e", 0, 0, 0.2538], ["O", "8h", 0.2142, 0.2959, 0]], "relaxed_in": "r²SCAN", "starting_structure": "a calculated one, made by putting other elements into a structure from the Materials Project or the Crystallography Open Database and relaxing it with the learned potential PET-OMat"}, "ground_state": {"method": "r²SCAN", "program": "our DFT code", "energy_above_hull_meV_per_atom": 0, "magnetic_order": "ferromagnetic"}, "notes_on_the_results": {"notes": ["No conductivity was calculated, since the Boltzmann equation needs every phonon to be real.", "There are imaginary modes at 2 of the 4 wavevectors that were calculated. The lowest calculated mode is 35i cm⁻¹ at Γ. It has 92% of its kinetic energy on O. O moves furthest. So in r²SCAN the crystal would distort at 0 K, but that functional can invent such a mode in a magnetic metal. In our test it gave a stable ferromagnet (hcp Co) a mode of about 250i cm⁻¹ in two codes, where PBEsol has a real one at 266 cm⁻¹.", "The remaining notes are on the crystal's structure and ground state.", "The Ir ions lie on a symmetry axis and, by a rough count from the net moment, may have their d level partly filled. Uniform strains that split it led to no clearly lower state, but no run started from a Jahn–Teller distortion that alternates from ion to ion. So r²SCAN could have missed a gap that needs such a distortion, or an order of the orbitals or charges.", "Spin–orbit coupling takes the ground state's largest spin moment from 0.46 to 0.15 μB."]}, "run_times": {"this_property": ["Our DFT code, r²SCAN single point, 72 runs (spin-polarised): from 11 s (10 atoms, 8×8×8 k-mesh) to 3.7 min (20 atoms, 768 k-points) on 16 vCPUs (AMD EPYC), summing to 1.7 h.", "phonopy, phonon spectrum and thermal properties from given force constants (10 atoms): 2 s on 4 vCPUs (AMD EPYC).", "phonopy, phonon density of states from given force constants (10 atoms): 2 s on 4 vCPUs (AMD EPYC).", "Together these used 28 vCPU-hours."]}}